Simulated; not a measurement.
{"formula": "Ba2NpRuO6", "space_group": "Fm-3m", "property": "Mössbauer parameters", "of": {"nucleus": "99Ru"}, "method": {"name": "r²SCAN", "program": "dft", "known_error": "In our tests its isomer shifts missed 11 measured ones by 0.06 mm/s on average, of a range of 1.9."}, "notes": ["The parameters are for atoms at rest. Velocities are for the γ ray of 89.4 keV. They are calculated without the U, on the structure and in the magnetic order that r²SCAN+U gave.", "The hyperfine field rests on the calculated magnetic order, leaves out its orbital and dipolar parts, which can be as large, and isn't given as a value. In our tests on two oxides, with parallel spins, it was 0.9 and 2.9 times the measured one.", "The isomer shift is against Ru metal, from the density at the nucleus by a straight line that is fitted to the measured shifts of 11 sites. Four of those are complex ions, which we calculated in salts of our own choice.", "The values leave out spin–orbit coupling.", "The remaining notes are on the crystal's structure and ground state.", "The ground state's moments on neptunium are the spins alone, without the orbital moments that spin–orbit coupling brings. The real moments on neptunium, and their order, may be quite different, or they may vanish.", "The magnetic orders were compared without spin–orbit coupling, which is strong on Ru, and can change which is lowest.", "r²SCAN+U can choose the wrong magnetic order, or give one to a crystal that really has none."], "caution": "The crystal's structure or ground state is in some doubt; see the notes after the results.", "values": {"sites": {"Ru": {"isomer_shift_mm_per_s": -0.35, "quadrupole_coupling_mm_per_s": 0, "contact_hyperfine_field_T": null}}}, "structure": {"cell": {"a": 8.399}, "sites": [["Ba", "8c", 0.25, 0.25, 0.25], ["Np", "4a", 0, 0, 0], ["Ru", "4b", 0.5, 0.5, 0.5], ["O", "24e", 0.2614, 0, 0]], "relaxed_in": "r²SCAN+U (U = 1 eV on Np)", "starting_structure": "a calculated one from the Alexandria database"}, "ground_state": {"method": "r²SCAN+U", "program": "dft", "energy_above_hull_meV_per_atom": 0, "magnetic_order": "ferrimagnetic"}, "notes_on_the_results": {"notes": ["At Ru the calculation gives a contact hyperfine field of +23.8 T, counted as positive along the crystal's net spin moment.", "By Löwdin's projections, Ru's d orbitals hold 6.31 electrons. These counts move charge from anions to cations, so they compare only between sites with like neighbours, and to about 0.03 electron.", "The remaining notes are on the crystal's structure and ground state.", "The electrons with a U may settle in several states, and this is the lowest that a search found in this cell.", "The crystal comes out as a metal with its U, which suits insulators: a U favours moments, and an order of charges or orbitals that would open a gap can be missed."]}, "run_times": {"this_property": ["r²SCAN single point, 3 runs (10 atoms, spin-polarised): from 21 s (4×4×4 k-mesh) to 74 s (9×9×9 k-mesh) on 4 vCPUs (Intel Xeon), summing to 2.8 min.", "r²SCAN single point with electric field gradients, 2 runs (10 atoms, spin-polarised): 19 s (11×11×11 k-mesh) and 37 s (14×14×14 k-mesh) on 16 vCPUs (Intel Xeon).", "Together these used 26 vCPU-minutes."]}}